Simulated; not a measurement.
{"formula": "Rb4HgBi2", "space_group": "R-3m", "property": "lattice thermal conductivity", "of": {"temperature_K": 300}, "method": {"name": "the phonons' Boltzmann equation with three-phonon, four-phonon and isotope scattering, and wave-like tunnelling between branches, on forces from r²SCAN+rVV10", "program": "The DFT code, phono3py 4.13 and FourPhonon 1.3, with our own scripts for the force constants", "known_error": "In our tests near 300 K, some in PBEsol, crystals that were too anharmonic for this method or had imaginary modes came out at 0.3 to 4 times the measured value."}, "notes": ["The crystal is taken as perfectly ordered, and any mixing of its elements on one kind of site, as in a solid solution, would usually lower the conductivity, and greatly if their masses differ widely.", "An element's sites are numbered in the order in which the structure lists them.", "Wavevectors q are in the reciprocal axes of the conventional cell.", "The vibrations are calculated without spin–orbit coupling, which can shift them with such heavy atoms.", "The remaining notes are on the crystal's structure and ground state.", "The ground state's two gaps alone don't show whether spin–orbit coupling has inverted the bands.", "Without spin–orbit coupling, the gap in r²SCAN+rVV10 of a compound of Pb, Bi or Po can be far wider than the real one, as it is in PbTe and Bi₂Te₃.", "With spin–orbit coupling a gap in r²SCAN+rVV10 is usually too narrow, unless the bands are inverted, so it needn't be nearer the real one than the gap without."], "caution": "Some of these results are doubtful; see the notes after them.", "values": {"conductivity_W_per_m_K": null}, "structure": {"cell": {"a": 6.275, "c": 30.921}, "sites": [["Rb", "6c", 0, 0, 0.2076], ["Rb", "6c", 0, 0, 0.3792], ["Hg", "3a", 0, 0, 0], ["Bi", "6c", 0, 0, 0.0886]], "relaxed_in": "r²SCAN+rVV10", "starting_structure": "a calculated one from the Open Quantum Materials Database"}, "ground_state": {"method": "r²SCAN+rVV10", "program": "dft", "energy_above_hull_meV_per_atom": 0, "magnetic_order": "none"}, "notes_on_the_results": {"notes": ["The conductivity isn't settled, since in displacements as large as thermal motion's at 300 K the cubic forces are 30.8% of the harmonic ones, and we trust force constants of the lattice at rest only up to 30%. Its phonons' widths are on average 4.7% of their frequencies. The fitted force constants give no imaginary phonon.", "The solution itself came to 0.52 W/(m K), as a mean over directions. That and the figures below may be far off, and count as no values. In our tests, crystals that were too anharmonic mostly came out at 0.4 to 0.9 times their measured conductivities, but CuI at 4 times. The force constants were fitted to the forces in 114 randomly displaced supercells, with Born charges found by perturbation theory with r²SCAN.", "By direction, the solution came to 0.54 W/(m K) in the plane of a and b, and 0.47 along c.", "The heat capacity is 0.82 MJ/(m³ K). In displacements as large as classical thermal motion's, the cubic forces are 31% of the harmonic ones. The strongest bonds set that figure, which says little of a loosely held atom. Over all the modes, most of which carry little heat, the phonons' widths are on average 4.7% of their frequencies. Four-phonon collisions make 15% of the scattering of those that carry the heat.", "Half of the heat is carried by phonons below 18 cm⁻¹, and nine tenths below 35, in a spectrum that reaches 167 and whose widest gap runs from 110 to 160. Half is carried by free paths of over 14 nm, in modes that hold 1.7% of the heat capacity. Half is carried by phonons that are faster than 1.1 km/s, and half by those that live longer than 11 ps. These medians follow whichever modes still carry the heat, so more scattering can raise them.", "By frequency, in steps of 10 cm⁻¹ from zero, the shares of the heat are 21, 37, 27, 7, 2 and 2%, with 5% above 60. By branch, counted from the lowest at each wavevector, the first 6 carry 24, 27, 20, 12, 7 and 2%, and the other 15 together 9%.", "These are the 8 modes with the largest shares of the heat on this mesh of 1,521 wavevectors, each with its number of equivalent wavevectors, its frequency, speed and lifetime, and their joint share: branch 3 at q = (1/13, 0, 0), ×6, 10 cm⁻¹, 2.0 km/s, 54 ps, 4.5%; branch 2 at q = (1/13, 0, 0), ×6, 5 cm⁻¹, 1.1 km/s, 130 ps, 3.4%; branch 3 at q = (0, 0, 1/3), ×2, 9 cm⁻¹, 2.5 km/s, 68 ps, 2.2%; branch 3 at q = (1/13, 0, 1/3), ×6, 11 cm⁻¹, 1.9 km/s, 37 ps, 2.1%; branch 3 at q = (0, 1/13, 1/3), ×6, 11 cm⁻¹, 1.9 km/s, 34 ps, 1.9%; branch 2 at q = (1/13, 1/13, 1/3), ×12, 10 cm⁻¹, 1.6 km/s, 28 ps, 1.8%; branch 1 at q = (1/13, 0, 0), ×6, 3 cm⁻¹, 0.73 km/s, 130 ps, 1.4%; branch 2 at q = (1/13, 0, 1/3), ×6, 8 cm⁻¹, 1.4 km/s, 46 ps, 1.4%. The modes nearest Γ also stand for the longer waves that the mesh misses, so their shares, and those of the lowest frequencies, depend on the mesh. The four-phonon rates are sampled at random, so the lifetime and share of a mode that is scattered mostly that way can be far off.", "It would be 19% higher without four-phonon scattering, the same with one isotope of each element, and 2% lower by relaxation times, which treat every collision as resisting the flow. Tunnelling between modes gives 11% of it, or 0.06 W/(m K), which is left out of the shares of the heat above. Our own correction for the longest sound waves, which phono3py's mesh samples poorly, gives 8% of the conductivity. In grains of 100 nm, whose walls scatter every phonon, it is 0.42 W/(m K), or 81% as much. That includes 0.06 W/(m K) of tunnelling, which was calculated again with the walls' scattering added to the modes' widths. Of the heat in those grains, tunnelling aside, half is carried below 20 cm⁻¹ and nine tenths below 43, and the lowest three branches carry 65%. With tunnelling, the conductivity within such a grain is 0.45 W/(m K) along a, 0.45 along b and 0.37 along c. Tunnelling isn't calculated again for the mean values without four-phonon scattering and with one isotope of each element, but is held at 0.06 W/(m K).", "By the fitted force constants, the lowest optical mode at Γ is 17 cm⁻¹, moving the atoms mostly perpendicular to c, with 69% of its kinetic energy on Bi and 31% on Rb (18% on Rb1 and 13% on Rb2); and the lowest mode of the waves that double the cell, at q = (0, 0, 3/2), is 10 cm⁻¹, moving the atoms mostly perpendicular to c, with 64% of its kinetic energy on Bi and 36% on Rb (24% on Rb1 and 12% on Rb2). Under 40 cm⁻¹ the fit can be off by tens of cm⁻¹, and can hide a weak instability. A mode can be low because its atoms are heavy, so these shares needn't show which atom is held most loosely.", "At 300 K its phonons are strongly damped. Heat then also shifts their frequencies, which is left out, and can change the value by a third or more.", "A separate calculation of its harmonic spectrum, by frozen waves, found no imaginary mode at its own wavevectors."]}, "run_times": {"this_property": ["Drawing of randomly displaced supercells: 1 s on 4 vCPUs (Intel Xeon).", "r²SCAN+rVV10 single point, 94 runs: from 5 s (28 atoms, 6 k-points) to 38 s (35 atoms, 4 k-points) on 16 vCPUs, summing to 24 min.", "r²SCAN+rVV10 single point, 24 runs (21 atoms): from 21 s (6 k-points) to 33 s (2×2×2 k-mesh) on 4 vCPUs (Intel Xeon), summing to 11 min.", "r²SCAN DFPT permittivity and Born charges with their ground state (7 atoms, 108 k-points, further k-points of its own for the field's response): 35 s on 16 vCPUs (Intel Xeon).", "phono3py and FourPhonon, phonon Boltzmann transport with three-phonon scattering and randomly sampled four-phonon processes, after a fit of force constants to given forces (7 atoms, 1,521 three-phonon q-points): 4.0 min on 16 vCPUs (AMD EPYC).", "Together these used 8.5 vCPU-hours."]}}